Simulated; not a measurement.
{"formula": "CeN", "space_group": "Fm-3m", "property": "relaxed structure and ground state", "method": {"name": "revPBE", "program": "dft", "in_general": "The crystal is relaxed with density functional theory in a plane-wave PAW code, using revPBE, a GGA functional, with spin. DFT starts from a learned potential's guess (PET-MAD or PET-OMat) where that lies near the starting structure, and from the starting structure too where the guess goes far. A few collinear magnetic orders are tried wherever a moment survives, and the relaxation keeps the starting symmetry unless such an order lowers it. All this is at 0 K, for perfectly ordered crystals, without zero-point energy, spin–orbit coupling, a Hubbard U or long-range dispersion forces."}, "notes": ["Ce's 4f electrons are in the valence. Functionals often place such levels poorly, and we haven't tested revPBE on them."], "values": {"volume_Å3_per_atom": 16.39, "density_g_per_cm3": 7.81, "formation_energy_eV_per_atom": -1.349, "band_gap_eV": 0.0, "magnetic_order": "ferromagnetic", "net_spin_moment_μB_per_formula_unit": 0.42, "largest_atomic_spin_moment_μB": 0.35}, "structure": {"cell": {"a": 5.081}, "sites": [["Ce", "4a", 0, 0, 0], ["N", "4b", 0.5, 0.5, 0.5]], "relaxed_in": "revPBE", "starting_structure": "a measured one from the Crystallography Open Database", "before_relaxation": {"space_group": "Fm-3m", "cell": {"a": 5.011}, "sites": [["Ce", "4a", 0, 0, 0], ["N", "4b", 0.5, 0.5, 0.5]]}}, "measured": ["Measured at an unlisted temperature: a = 5.011 Å (Wyckoff, Crystal Structures, volume 1, 1963; COD 9008612). The relaxed volume is 4.2% larger."], "notes_on_the_results": {"notes": ["Relaxed CeN: space group Fm-3m, 2 atoms in the primitive cell, 16.39 Å³ per atom, 7.81 g/cm³", "Neighbours: Ce has 6 N at 2.54 Å and 12 Ce at 3.59 Å [CeN₆ octahedron]. N has 6 Ce at 2.54 Å.", "Formation energy: −1.349 eV per atom, from fcc Ce (space group Fm-3m) and N₂ molecules.", "Magnetism: ferromagnetic, with a net moment of 0.42 μB per formula unit (μ₀M = 0.151 T). The pairs that N bridges at over 140° are Ce–N–Ce at 5.08 Å (180°). The moments within atomic spheres, whose radii are about 0.4 of each atom's shortest bond and so grow with it, are Ce 0.35, N −0.04 μB. DFT often gives a metal weak moments that the real one lacks, so these may not be real.", "This is the lowest state found from 12 collinear starts. On the structure relaxed from parallel spins, rougher runs with fewer k-points give the states these energies in meV per Ce: parallel, 0; no moments, +6.2. With each relaxed and with the full k-points, the best other state lies 4.4 meV per Ce higher.", "Band gap (revPBE): none, so it is a metal. The density of states at the Fermi level, averaged over about 0.1 eV, is 1.21 per eV per atom. Its spin polarisation is 29%, in favour of the majority spin."]}, "run_times": {"this_calculation": ["revPBE single point, 22 runs: from 1 s (2 atoms, 12×12×12 k-mesh, light settings) to 25 s (4 atoms, 256 k-points, spin-polarised, light settings) on 4 vCPUs (AMD EPYC), summing to 3.1 min.", "revPBE relaxation, 6 runs (2 atoms): from 7 s (19×19×19 k-mesh, 5 steps) to 23 s (19×19×19 k-mesh, spin-polarised, 5 steps) on 4 vCPUs (AMD EPYC), summing to 79 s.", "revPBE single point with band energies (2 atoms, 19×19×19 k-mesh, bands at 199 k-points, spin-polarised): 7 s on 4 vCPUs (AMD EPYC).", "Together these used 18 vCPU-minutes."]}}